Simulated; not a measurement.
{"series": "La in place of the oxide's cation, in a stack of monoclinic HfO₂(001) between Ti₃AlC(001) electrodes, by its depth", "what_changes": "its depth", "about": "These values are gathered from the members' own records, and the series may have further members that aren't given here. A pair of members is compared in the methods that have both. The methods disagree on it if two put it in opposite orders, each by more than any stated margin, and it's otherwise too close to tell if one is within that margin. Signs are counted likewise. A percentage is null where the mean size is within the margin. Agreement between methods doesn't show that they're right.", "quantities": [{"quantity": "the formation energy at the electrode's Fermi level, with atoms from their elements, in eV", "methods_and_checks": ["Plane-wave PAW DFT, with waves that fade out about a cutoff of 510 eV and end at 561, a shifted 2×2×1 k-mesh and 0.2 eV of Gaussian smearing, extrapolated to none. The meta-GGA r²SCAN relaxed all the atoms, and so did the screened hybrid HSE06 for a defect that was put over 3.5 Å into the oxide. The other values, with the meta-GGA LAK's and the GGA PBEsol's, are single points on r²SCAN's structures. Each functional's last run had a search for lower electronic states, and a free spin unless a note says otherwise. A hybrid gives the oxide the widest gap of these, and is the least suited to the metal. Against 10 measured barriers for electrons, in stacks with stoichiometric interfaces, HSE06 was 1.34 eV off on average (42% of their size), mostly too low. That failed our check, as it did no better between like cases than predicting no change. Against 8 measured barriers for electrons, in stacks with oxidised interfaces, HSE06 was 0.80 eV off on average (25% of their size), mostly too low. That failed our check, as it did no better between like cases than predicting no change. A defect's shift of the barrier had the measured sign in 9 of 9 cases in HSE06, as a median over sites, though 7 of those medians were under 0.1 eV. No formation energy or size of a shift was checked. The cell is neutral, so any charge on the defect comes from the electrodes, whose Fermi level sets it. Every value is for this cell's 7.5 × 10¹³ defects per cm², with no correction to a lone defect. Inside the oxide that density favours smaller charges, lowers a positive defect's levels and raises a negative one's. No value has vibrations or temperature."], "members": [{"member": "2.8 Å from the electrode's outer plane at interface 1, where Hf114 had six O", "note": "In PBEsol the oxide's inner atoms hold a little charge at the Fermi level, in the tails of the electrode's states or in states of their own. With a free spin HSE06 makes a false magnet of this electrode (0.12 μB on its average atom), so its values here have no spin. In r²SCAN the spins of far atoms differ from the clean stack's, which adds noise to that energy.", "HSE06": -0.76, "LAK": -0.25, "r²SCAN": -0.57, "PBEsol": -0.88}, {"member": "5.3 Å from the electrode's outer plane at interface 1, in the monoclinic HfO₂, where Hf140 had seven O", "note": "Its charge state is −1 in HSE06, LAK and r²SCAN. With a free spin HSE06 makes a false magnet of this electrode (0.12 μB on its average atom), so its values here have no spin. In LAK the spins of far atoms differ from the clean stack's, which adds noise to that energy.", "HSE06": -0.02, "LAK": 0.43, "r²SCAN": 0.14}, {"member": "8.3 Å from the electrode's outer plane at interface 2, in the monoclinic HfO₂, where Hf197 had seven O", "note": "Its charge state is −1 in HSE06, LAK and r²SCAN. With a free spin HSE06 makes a false magnet of this electrode (0.12 μB on its average atom), so its values here have no spin. In LAK and r²SCAN the spins of far atoms differ from the clean stack's, which adds noise to that energy.", "HSE06": 0.19, "LAK": 0.6, "r²SCAN": 0.37}], "agreement": {"margin": 0.05, "all methods": {"on_each_member's_sign": {"agree": 2, "disagree": 0, "too_close_to_tell": 1}, "on_each_pair's_order": {"agree": 3, "disagree": 0}}, "LAK against HSE06": {"on_each_member's_sign": {"agree": 2, "disagree": 0, "too_close_to_tell": 1}, "on_each_pair's_order": {"agree": 3, "disagree": 0}, "mean_difference": 0.457, "mean_absolute_difference_as_percent_of_the_mean_size": 141.2, "mean_absolute_difference_in_changes_between_members_as_percent_of_their_mean_size": 10.5}, "r²SCAN against HSE06": {"on_each_member's_sign": {"agree": 2, "disagree": 0, "too_close_to_tell": 1}, "on_each_pair's_order": {"agree": 3, "disagree": 0}, "mean_difference": 0.177, "mean_absolute_difference_as_percent_of_the_mean_size": 54.6, "mean_absolute_difference_in_changes_between_members_as_percent_of_their_mean_size": 3.2}}}]}